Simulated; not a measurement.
{"formula": "YSc3Hf", "space_group": "P-1", "property": "orbital make-up of the electronic states", "method": {"name": "r²SCAN, with Löwdin's projections of the states", "program": "our DFT code", "known_error": "In our tests on 61 crystals, our DFT code and VASP agreed within 0.05 eV on a centre and 1 point on a share nine times in ten, but another choice of orbitals often changes a share by 10 to 60% of itself, and typically moves a centre by 0.1 eV, or by 0.3 for an early metal's d and 0.7 for a metal's p."}, "notes": ["Our DFT code projects the states on free atoms' orbitals, made orthogonal by Löwdin's method, and our own script averages over energy, so counts and shares are approximate.", "A shell's centre is the mean energy of the middle 80% of its filled states, over all its element's atoms, and its marks are the means around their 10% and 90% points. Its count includes its share of the bonds, so a formally empty shell has one too.", "Energies are from the Fermi level, and states are counted down to −17 eV. A shell may have gaps between its marks, so its centre is a mean and needn't be a level. Weight in a distant band can pull a mark far out, and the centre too.", "Densities of states are of both spins, and are converged to about 5%, except beside narrow peaks and in dips. Those at the Fermi level are averaged over about 0.1 eV, so beside a steep edge they take in its tail.", "The rest of the states lies in shells that aren't named, such as most elements' outer s, or in no orbital, as between the atoms. Most metals' empty p shells aren't projected on, so their neighbours' counts and shares take in part of that weight.", "The d shells of Y and Sc are wide enough to take in part of the neighbours' states, so their weight in the filled states and at the Fermi level can be too high.", "These states are calculated without spin–orbit coupling, which would split Hf 5d.", "The remaining notes are on the crystal's structure and ground state.", "r²SCAN can give a metal moments that are too large, or that the real one lacks, and can choose the wrong order."], "caution": "The crystal's structure or ground state is in some doubt; see the notes after the results.", "values": {"filled_shells": {"Y 4d": {"electrons_per_atom": 2.3, "centre_eV": -1.13, "lower_mark_eV": -2.4, "upper_mark_eV": -0.3}, "Sc 3d": {"electrons_per_atom": 1.8, "centre_eV": -0.88, "lower_mark_eV": -2.1, "upper_mark_eV": -0.2}, "Hf 5d": {"electrons_per_atom": 3.1, "centre_eV": -0.97, "lower_mark_eV": -2.1, "upper_mark_eV": -0.2}}, "states_at_the_fermi_level_per_eV_per_atom": 0.96, "mean_states_per_eV_per_atom_in_ranges_from_the_fermi_level": {"−1.5 to 0 eV": 1.26, "−0.3 to 0 eV": 1.32, "0 to 0.3 eV": 0.94, "0 to 1.5 eV": 1.37}, "shares_at_the_fermi_level_percent": {"Sc 3d": 52, "Hf 5d": 20, "Y 4d": 14, "the rest": 14}, "states_at_the_fermi_level_per_eV_per_atom_of_its_element": {"Y 4d": 0.67, "Sc 3d": 0.84, "Hf 5d": 0.98}}, "structure": {"cell": {"a": 5.853, "b": 6.274, "c": 7.755, "alpha": 102.87, "beta": 111.67, "gamma": 90.21}, "sites": [["Y", "2i", 0.095, 0.2465, 0.0073], ["Sc", "2i", 0.1208, 0.149, 0.4141], ["Sc", "2i", 0.2952, 0.6712, 0.4078], ["Sc", "2i", 0.3203, 0.56, 0.7969], ["Hf", "2i", 0.4776, 0.0506, 0.8051]], "relaxed_in": "r²SCAN", "starting_structure": "a calculated one from the Alexandria database"}, "ground_state": {"method": "r²SCAN", "program": "our DFT code", "energy_above_hull_meV_per_atom": 72, "magnetic_order": "antiferromagnetic", "kind_of_order_is_decided_in_this_method": false}, "notes_on_the_results": {"notes": ["Within 1.5 eV of the Fermi level the density of states, per eV and atom and averaged over about 0.1 eV, is highest (2.03) at +1.35 eV. Within 1.5 eV of the Fermi level it is lowest (0.85) at the lower end of that range.", "The remaining notes are on the crystal's structure and ground state.", "The magnetic order is undecided, since the lowest states are too close to rank with confidence."]}, "run_times": {"this_property": ["Our DFT code, r²SCAN single point with density of states (20 atoms, 108 k-points, 605-point k-mesh for the density of states, spin-polarised): 9.7 min on 16 vCPUs (AMD EPYC)."]}}